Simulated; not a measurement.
{"material": "amorphous SiO₂/largely crystalline HfO₂ with an oxide layer of 75% Li and 25% W", "family": "dipole layers between amorphous silica and largely crystalline hafnia", "design": {"dopant": "Li", "codopant": "W", "share": 25}, "added_cations_1e14_per_cm2": {"Li": 5.44, "W": 1.81}, "method": "Learned potentials made this structure. NEP89 quenched the two films, and PET-MAD relaxed them, and then, with every mass set to 25 u, melted the middle of the stack at 5000 K, held it at 3200 K for 4.5 ps, cooled it to 1400 K in 9 ps and then to 100 K, and relaxed it. r²SCAN at 500 eV (PAW, Γ point, dipole correction) then relaxed it for up to 12 steps, towards 0.12 eV/Å. Atoms tagged 0 stayed where the potentials put them, and those tagged 2 moved as one body. The undoped stacks' and crystalline oxides' values were calculated beforehand in the DFT code, with the same PAW files. A threshold shift is the vacuum step of a blank, which is the same stack with a layer of HfO₂, less this stack's.", "check_against_measurements": "This method missed its check: for six elements, differences between mean shifts were 0.32 V off, where 0.25 was allowed and predicting no change gives 0.44. That supports a large change's direction, and not its size. The other quantities are unchecked. No measured shift was compared for Li. No measured shift was compared for W.", "limits": "There is no silicon channel, gate metal or fixed charge, and the layer was put at the interface by hand. The potentials have no explicit long-range electrostatics. PET-MAD's energies favour large dipoles more than r²SCAN's do, so it probably exaggerates differences between layers. The slab's free faces can set its gap. The melt's height is fixed by an assumed volume for each oxide, which the added thickness mostly repeats.", "note": "This is one small glass. Its step scatters from glass to glass by 0.6 to 1.2 V, depending on the layer, so only the mean of many is a prediction. A state's shares are as the DFT code divides it among the atoms, and another division would give other shares.", "zero_of_the_shifts": "The blank only adds HfO₂ to HfO₂, which should shift nothing, yet its vacuum step lies 0.26 ± 0.05 V from that of the stack with no layer, for an unknown cause. So the zero of these shifts is unsure by about that much, and those from the blank were mostly more negative than the measured ones.", "threshold_shift_of_all_cells_V": {"mean": -0.741, "standard_error": 0.079, "cells": 127, "mean_from_the_stack_with_no_layer": -0.474}, "r2SCAN": {"vacuum_step_hafnia_less_silica_eV": -0.572, "slab_gap_eV": 3.997, "highest_filled_state_shares": {"Si": 0.0, "O": 0.95, "Hf": 0.05, "W": 0.0, "Li": 0.0}, "lowest_empty_state_shares": {"Si": 0.01, "O": 0.4, "Hf": 0.03, "W": 0.55, "Li": 0.01}, "threshold_shift_V": -1.033, "largest_force_left_eV_per_angstrom": 0.103, "dopants": {"Li": {"effective_coordination_number": 2.75, "oxygen_bond_angstrom": 1.941, "share_of_its_oxygens_on_Si": 0.43, "share_of_its_oxygens_on_Hf": 0.57}, "W": {"effective_coordination_number": 4.2, "oxygen_bond_angstrom": 1.819, "share_of_its_oxygens_on_Si": 0.4, "share_of_its_oxygens_on_Hf": 0.5}}, "Si_O_Si_bridges": 44, "oxygens_on_one_Si": 8, "O_O_bonds": 0}, "structure_from_the_learned_potentials": {"cell_angstrom": [10.5, 10.5, 28.0], "elements": "Si Si O O Si O O Si O Si Si Si O O O O Si Si O O O O Si O O O O O Si O Si O O O O O Si O Si O Si O O O O O O O O O Si O Si Si Si Si O Si O O O O O Si Si O O O O O O Si O Hf O Hf O O O O O O O O O Hf O Hf Hf O O O O O O Hf Hf O Hf Hf O O O O O O Hf Hf O Hf Hf Hf O O Hf O Hf O O Hf O Hf O O Hf Hf O Hf O O O O O O Hf O O O O Hf O Hf O O O O O W O Li O Li Li W O Li O Li Li O O", "tags": "01100001000110100010110101011010010101101011100000010111000111101101010122212111112121121221121211112112222111212221222222221211222111221122111111111111111111111", "positions_angstrom": [[4.136, 7.156, 6.233], [7.211, 9.723, 12.141], [5.145, 2.746, 10.54], [8.192, 3.64, 8.551], [0.783, 10.255, 5.885], [3.46, 0.611, 8.917], [5.888, 6.121, 8.451], [4.042, 6.515, 11.532], [10.328, 5.417, 7.83], [1.398, 2.364, 6.378], [1.23, 7.497, 5.804], [6.115, 7.093, 13.647], [8.277, 9.314, 10.985], [1.045, 3.868, 5.954], [2.647, 2.836, 10.042], [9.166, 0.664, 8.75], [3.33, 0.616, 7.309], [4.938, 7.411, 8.848], [4.778, 6.462, 12.944], [4.761, 0.127, 6.77], [4.549, 5.522, 17.18], [8.769, 6.94, 11.759], [5.347, 4.935, 7.429], [3.25, 0.558, 11.474], [4.253, 4.158, 8.338], [6.416, 8.464, 12.797], [7.31, 9.97, 6.986], [1.204, 6.401, 9.861], [9.316, 8.095, 10.802], [4.71, 5.647, 6.114], [8.504, 3.357, 10.156], [0.608, 2.029, 7.759], [0.932, 1.259, 5.249], [1.052, 0.726, 9.992], [3.703, 7.352, 7.792], [3.876, 5.07, 10.83], [5.804, 9.42, 7.054], [5.918, 2.218, 13.055], [8.515, 5.557, 12.536], [8.168, 1.87, 6.604], [10.456, 1.556, 9.161], [9.794, 10.191, 6.481], [7.944, 0.032, 13.332], [6.093, 0.211, 11.414], [2.726, 7.406, 11.774], [0.265, 6.257, 5.36], [1.03, 7.616, 7.433], [5.348, 8.243, 5.986], [2.071, 10.156, 6.903], [5.714, 8.797, 8.558], [7.937, 3.423, 6.978], [10.016, 2.788, 10.111], [8.584, 0.428, 7.228], [2.595, 1.192, 10.192], [3.996, 3.724, 9.911], [1.232, 6.984, 11.391], [6.418, 3.913, 6.801], [10.377, 4.962, 6.267], [2.784, 7.264, 5.376], [4.77, 7.502, 10.441], [0.324, 8.339, 11.381], [7.578, 2.204, 10.824], [0.729, 6.896, 15.323], [0.256, 6.779, 8.598], [6.147, 1.884, 11.492], [8.395, 4.549, 11.249], [2.973, 2.084, 6.68], [9.497, 7.622, 9.242], [0.846, 8.879, 5.034], [7.483, 9.593, 16.916], [8.918, 4.305, 6.023], [5.467, 1.875, 14.619], [3.538, 0.335, 22.902], [10.158, 7.332, 21.439], [6.024, 2.083, 21.139], [8.46, 5.621, 18.789], [6.022, 5.582, 21.146], [2.11, 7.409, 18.982], [9.745, 0.264, 15.553], [7.348, 3.908, 19.062], [4.795, 9.133, 17.239], [1.886, 2.051, 17.163], [0.773, 9.081, 21.146], [9.878, 3.909, 19.272], [0.771, 5.583, 21.152], [0.679, 7.294, 17.535], [7.094, 5.475, 17.074], [2.245, 2.084, 22.531], [5.977, 0.42, 17.642], [8.787, 3.832, 22.907], [8.748, 2.088, 20.943], [9.866, 7.291, 19.285], [7.108, 2.129, 17.379], [3.501, 2.09, 20.947], [7.363, 0.298, 19.122], [10.158, 3.833, 21.436], [3.191, 2.04, 18.87], [1.832, 5.543, 17.35], [0.641, 3.814, 17.584], [8.495, 2.143, 18.868], [6.023, 9.082, 21.144], [5.436, 3.329, 15.398], [8.516, 8.376, 14.819], [3.499, 9.081, 20.95], [3.536, 3.832, 22.905], [8.745, 5.582, 20.95], [2.244, 5.581, 22.536], [3.306, 9.092, 18.759], [4.564, 1.989, 17.404], [8.573, 9.103, 18.826], [2.244, 9.081, 22.534], [0.618, 0.347, 17.579], [8.787, 0.335, 22.897], [8.785, 7.332, 22.909], [7.493, 9.081, 22.532], [2.047, 9.227, 17.045], [10.161, 0.333, 21.43], [6.346, 3.831, 22.957], [3.496, 5.582, 20.949], [7.495, 2.084, 22.527], [3.536, 7.332, 22.904], [4.911, 0.333, 21.432], [6.348, 0.334, 22.957], [1.096, 3.831, 22.963], [3.24, 5.563, 18.811], [7.493, 5.581, 22.534], [4.642, 7.282, 19.134], [5.895, 3.781, 17.534], [1.098, 0.334, 22.957], [1.095, 7.335, 22.966], [6.345, 7.333, 22.959], [9.904, 0.326, 19.275], [4.639, 0.286, 19.29], [2.081, 0.302, 19.048], [4.907, 3.832, 21.432], [8.747, 9.079, 20.949], [4.644, 3.863, 19.225], [5.787, 7.282, 15.209], [0.773, 2.084, 21.144], [4.908, 7.33, 21.433], [2.643, 5.1, 14.297], [5.794, 7.167, 17.294], [10.035, 9.025, 17.448], [2.104, 3.772, 19.065], [9.435, 5.112, 13.79], [9.906, 2.105, 17.455], [7.34, 7.457, 18.637], [8.202, 10.033, 15.175], [7.15, 5.873, 13.379], [3.307, 2.313, 15.958], [0.528, 4.026, 15.458], [3.545, 9.742, 15.836], [4.494, 9.833, 10.73], [0.91, 5.412, 14.359], [3.99, 1.162, 14.666], [4.404, 5.056, 15.049], [6.43, 0.708, 15.335], [8.535, 5.544, 15.623], [3.057, 0.906, 13.17], [0.831, 5.847, 12.447], [9.784, 5.634, 17.282]]}, "structure_after_r2SCAN": {"cell_angstrom": [10.5, 10.5, 28.0], "elements": "Si Si O O Si O O Si O Si Si Si O O O O Si Si O O O O Si O O O O O Si O Si O O O O O Si O Si O Si O O O O O O O O O Si O Si Si Si Si O Si O O O O O Si Si O O O O O O Si O Hf O Hf O O O O O O O O O Hf O Hf Hf O O O O O O Hf Hf O Hf Hf O O O O O O Hf Hf O Hf Hf Hf O O Hf O Hf O O Hf O Hf O O Hf Hf O Hf O O O O O O Hf O O O O Hf O Hf O O O O O W O Li O Li Li W O Li O Li Li O O", "tags": "01100001000110100010110101011010010101101011100000010111000111101101010122212111112121121221121211112112222111212221222222221211222111221122111111111111111111111", "positions_angstrom": [[4.136, 7.156, 6.233], [7.152, 9.723, 11.921], [5.147, 2.724, 10.38], [8.192, 3.64, 8.551], [0.783, 10.255, 5.885], [3.46, 0.611, 8.917], [5.888, 6.121, 8.451], [3.972, 6.48, 11.513], [10.328, 5.417, 7.83], [1.398, 2.364, 6.378], [1.23, 7.497, 5.804], [6.116, 7.138, 13.488], [8.237, 9.295, 10.801], [1.045, 3.868, 5.954], [2.612, 2.821, 10.026], [9.166, 0.664, 8.75], [3.33, 0.616, 7.309], [4.938, 7.411, 8.848], [4.772, 6.425, 12.883], [4.761, 0.127, 6.77], [4.514, 5.518, 16.852], [8.684, 6.92, 11.642], [5.347, 4.935, 7.429], [3.204, 0.541, 11.465], [4.253, 4.158, 8.338], [6.345, 8.462, 12.552], [7.31, 9.97, 6.986], [1.267, 6.449, 9.801], [9.274, 8.077, 10.73], [4.71, 5.647, 6.114], [8.498, 3.321, 10.131], [0.608, 2.029, 7.759], [0.932, 1.259, 5.249], [1.039, 0.697, 9.968], [3.703, 7.352, 7.792], [3.833, 5.036, 10.816], [5.804, 9.42, 7.054], [5.868, 2.187, 12.857], [8.472, 5.546, 12.446], [8.168, 1.87, 6.604], [10.454, 1.553, 9.158], [9.794, 10.191, 6.481], [7.881, 0.076, 13.071], [6.028, 0.18, 11.183], [2.662, 7.359, 11.828], [0.265, 6.257, 5.36], [1.03, 7.616, 7.433], [5.348, 8.243, 5.986], [2.071, 10.156, 6.903], [5.714, 8.797, 8.558], [7.937, 3.423, 6.978], [10.023, 2.786, 10.107], [8.584, 0.428, 7.228], [2.575, 1.18, 10.177], [3.959, 3.708, 9.881], [1.19, 6.97, 11.34], [6.418, 3.913, 6.801], [10.377, 4.962, 6.267], [2.784, 7.264, 5.376], [4.665, 7.494, 10.418], [0.268, 8.312, 11.348], [7.581, 2.133, 10.722], [0.78, 6.862, 15.03], [0.256, 6.779, 8.598], [6.119, 1.838, 11.321], [8.31, 4.513, 11.196], [2.973, 2.084, 6.68], [9.482, 7.598, 9.184], [0.846, 8.879, 5.034], [7.492, 9.592, 16.624], [8.918, 4.305, 6.023], [5.397, 1.833, 14.392], [3.502, 0.317, 22.57], [10.122, 7.315, 21.106], [5.988, 2.066, 20.806], [8.437, 5.602, 18.464], [5.986, 5.565, 20.814], [2.09, 7.394, 18.635], [9.731, 0.267, 15.221], [7.318, 3.892, 18.744], [4.779, 9.125, 16.962], [1.861, 2.029, 16.855], [0.737, 9.064, 20.814], [9.839, 3.897, 18.946], [0.735, 5.566, 20.82], [0.653, 7.268, 17.211], [7.057, 5.47, 16.775], [2.209, 2.066, 22.198], [5.947, 0.403, 17.348], [8.751, 3.814, 22.575], [8.712, 2.071, 20.611], [9.848, 7.266, 18.949], [7.08, 2.116, 17.062], [3.464, 2.072, 20.614], [7.333, 0.28, 18.818], [10.122, 3.815, 21.103], [3.16, 2.015, 18.554], [1.801, 5.503, 17.039], [0.616, 3.777, 17.29], [8.462, 2.125, 18.541], [5.987, 9.064, 20.811], [5.372, 3.306, 15.127], [8.506, 8.391, 14.472], [3.463, 9.063, 20.618], [3.5, 3.815, 22.573], [8.709, 5.564, 20.618], [2.208, 5.564, 22.203], [3.268, 9.087, 18.437], [4.54, 1.969, 17.104], [8.565, 9.093, 18.504], [2.208, 9.064, 22.202], [0.605, 0.324, 17.259], [8.751, 0.318, 22.565], [8.749, 7.315, 22.576], [7.457, 9.064, 22.199], [2.045, 9.24, 16.714], [10.125, 0.316, 21.098], [6.31, 3.814, 22.624], [3.46, 5.564, 20.616], [7.459, 2.066, 22.195], [3.499, 7.314, 22.571], [4.875, 0.316, 21.1], [6.312, 0.317, 22.624], [1.06, 3.814, 22.63], [3.209, 5.539, 18.485], [7.457, 5.564, 22.201], [4.609, 7.262, 18.838], [5.866, 3.769, 17.229], [1.062, 0.316, 22.624], [1.059, 7.317, 22.634], [6.309, 7.316, 22.627], [9.877, 0.297, 18.941], [4.599, 0.276, 18.974], [2.039, 0.281, 18.743], [4.871, 3.815, 21.099], [8.711, 9.061, 20.616], [4.61, 3.852, 18.902], [5.811, 7.45, 15.016], [0.737, 2.067, 20.811], [4.872, 7.313, 21.1], [2.622, 5.01, 13.941], [5.764, 7.161, 17.049], [10.025, 9.0, 17.113], [2.072, 3.747, 18.762], [9.403, 5.079, 13.671], [9.88, 2.079, 17.142], [7.328, 7.45, 18.342], [8.181, 10.03, 14.895], [7.131, 5.893, 13.304], [3.266, 2.344, 15.679], [0.553, 3.909, 15.174], [3.561, 9.734, 15.537], [4.385, 9.772, 10.752], [0.9, 5.335, 14.133], [3.923, 1.132, 14.448], [4.373, 5.014, 14.717], [6.368, 0.665, 15.075], [8.464, 5.494, 15.381], [2.763, 0.924, 13.12], [0.714, 5.738, 12.229], [9.752, 5.604, 16.941]]}, "run_times": ["melt and quench of 2 cells with the learned potential PET-MAD, 64 runs (161 atoms): 2,930 to 5,419 s each on 4 vCPUs (AMD EPYC, Intel Xeon).", "r²SCAN relaxation, 127 runs (161 atoms): 95 to 744 s each on 16 vCPUs (AMD EPYC, Intel Xeon).", "HSE06 single point, 4 runs (161 atoms): 447 to 603 s each on 16 vCPUs (AMD EPYC, Intel Xeon)."]}